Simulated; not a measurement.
{"formula": "Ag2Cu2F7", "space_group": "C2/m", "property": "magnetic ground state among collinear orders", "method": {"name": "r²SCAN", "program": "dft", "known_error": "On oxides and halides that come out as metals without a U in our tests, it told rightly whether a magnet has a net moment or is an antiferromagnet in 25 of 44, and gave moments to 32 of 38 that have no magnetic order. Its competing phases and elements may have used any of our builds. Put on one zero, their energies agreed within 0.13 meV per atom in nine of ten, but about one magnetic run in fifty ended in another state."}, "notes": ["The moments are spins alone, and a site's is that within a sphere whose radius is about 0.4 of its atom's shortest bond.", "Without a U, r²SCAN can turn an insulating oxide or halide with moments into a metal.", "r²SCAN can give a metal moments that are too large, or that the real one lacks, and can choose the wrong order."], "caution": "Some of these results are doubtful; see the notes after them.", "structure": {"cell": {"a": 6.115, "b": 10.713, "c": 5.264, "beta": 109.4}, "sites": [["Ag", "4g", 0, 0.3201, 0], ["Cu", "4i", 0.2248, 0, 0.3319], ["F", "2c", 0, 0, 0.5], ["F", "4i", 0.4939, 0, 0.753], ["F", "8j", 0.2003, 0.1693, 0.2596]], "relaxed_in": "r²SCAN", "starting_structure": "a calculated one from the Alexandria database"}, "values": {"magnetic_order": "antiferromagnetic", "kind_of_order_is_decided_in_this_method": true, "net_moment_μB_per_formula_unit": 0.0, "site_moments_μB": {"Ag": [0.23, -0.23], "Cu": [0.64, -0.64]}, "list_of_orders": [{"order": "the ground state's order (spins opposed in all of the Cu–Cu pairs at 3.23 Å, none of the Ag–Ag pairs at 3.41 Å, all of the Ag–Cu pairs at 3.43 Å, all of the Cu–Cu pairs at 3.74 Å, none of the Ag–Cu pairs at 3.85 Å and all at 3.88 Å)", "energy_meV_per_magnetic_atom": -28}, {"order": "spins opposed in all of the Cu–Cu pairs at 3.23 Å, all of the Ag–Ag pairs at 3.41 Å, none of the Ag–Cu pairs at 3.43 Å, all of the Cu–Cu pairs at 3.74 Å, all of the Ag–Cu pairs at 3.85 Å and all at 3.88 Å", "energy_meV_per_magnetic_atom": -21}, {"order": "spins opposed in none of the Cu–Cu pairs at 3.23 Å, half of the Ag–Ag pairs at 3.41 Å, half of the Ag–Cu pairs at 3.43 Å, all of the Cu–Cu pairs at 3.74 Å, half of the Ag–Cu pairs at 3.85 Å and all at 3.88 Å", "energy_meV_per_magnetic_atom": -16.2}, {"order": "parallel spins", "energy_meV_per_magnetic_atom": 0}]}, "ground_state": {"method": "r²SCAN", "program": "dft", "energy_above_hull_meV_per_atom": 124}, "notes_on_the_results": {"notes": ["By their coarse meshes of k-points, the list's energies can be several meV off.", "Started from a learned potential's guess instead, DFT relaxes the crystal into another form, with space group P-1 and 12.95 Å³ per atom, which is 85 meV per atom lower. That form is antiferromagnetic, with moments of up to 0.90 μB within atomic spheres.", "Another structure of this formula, one from Alexandria in space group Fd-3m, lies 123 meV per atom below the crystal.", "Spins are opposed in all of the Cu–Cu pairs at 3.24 Å and in none at 3.66 Å. The spins form (001) layers 1.7 to 3.3 Å apart, two up and two down. The pairs that F bridges at over 140° are Cu–F–Cu at 3.73 Å (180°), all opposed; and Ag–F–Cu at 3.89 Å (147°), all opposed.", "This is the lowest state found from 27 collinear starts. The list's distances and energies, per Cu, are from rougher runs with fewer k-points, on the structure relaxed from parallel spins. With the two compared states relaxed and with the full k-points, this state lies 31 meV per Cu below parallel spins. The list leaves out further states, from +7.0 up."]}}